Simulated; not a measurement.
{"formula": "NiPd8Ag2", "space_group": "C2/m", "property": "magnetic ground state among collinear orders", "method": {"name": "r²SCAN", "program": "dft", "known_error": "On metals of V to Ni other than oxides and halides in our tests, it told rightly whether a magnet has a net moment or is an antiferromagnet in 82 of 96, made strong magnets' net moments 14% too large on average, and gave moments to 13 of 22 that have no magnetic order. Its competing phases and elements may have used any of our builds. Put on one zero, their energies agreed within 0.13 meV per atom in nine of ten, but about one magnetic run in fifty ended in another state."}, "notes": ["The moments are spins alone, and a site's is that within a sphere whose radius is about 0.4 of its atom's shortest bond.", "A label such as Pd1 counts that element's sites, in the structure's order.", "Moments that are too large can reverse the polarisation's sign, as they do in iron.", "In our tests r²SCAN made most magnetic metals' net moments too large, a few by over half. A weak moment can be several times too large, and even a large one may not be real."], "caution": "Some of these results are doubtful; see the notes after them.", "values": {"magnetic_order": "ferromagnetic", "kind_of_order_is_decided_in_this_method": true, "net_moment_μB_per_formula_unit": 3.17, "magnetisation_T": 0.22, "site_moments_μB": {"Ni": 1.29, "Pd1": 0.23, "Pd2": 0.23, "Pd3": 0.27, "Pd4": 0.28}, "spin_polarisation_at_fermi_level_percent": -46, "list_of_orders": [{"order": "parallel spins", "energy_meV_per_magnetic_atom": 0}, {"order": "spins opposed in none of the Ni–Ni pairs at 3.92 Å, none at 6.21 Å and 1/4 at 7.34 Å", "energy_meV_per_magnetic_atom": 10.5}, {"order": "spins opposed in none of the Ni–Ni pairs at 3.92 Å, none at 6.21 Å and half at 7.34 Å", "energy_meV_per_magnetic_atom": 21}, {"order": "spins opposed in none of the Ni–Ni pairs at 3.92 Å, all at 6.21 Å and half at 7.34 Å", "energy_meV_per_magnetic_atom": 37}, {"order": "spins opposed in all of the Ni–Ni pairs at 3.92 Å, all at 6.21 Å and 1/4 at 7.34 Å", "energy_meV_per_magnetic_atom": 74}]}, "structure": {"cell": {"a": 14.15, "b": 3.916, "c": 6.21, "beta": 105.75}, "sites": [["Ni", "2a", 0, 0, 0], ["Pd", "4i", 0.0867, 0, 0.4394], ["Pd", "4i", 0.1786, 0, 0.9076], ["Pd", "4i", 0.3695, 0, 0.8299], ["Pd", "4i", 0.4557, 0, 0.272], ["Ag", "4i", 0.2735, 0, 0.3631]], "relaxed_in": "r²SCAN", "starting_structure": "a calculated one from the Alexandria database"}, "ground_state": {"method": "r²SCAN", "program": "dft", "energy_above_hull_meV_per_atom": 23}, "notes_on_the_results": {"notes": ["By their coarse meshes of k-points, the list's energies can be several meV off.", "The polarisation is averaged over about 0.1 eV, and is negative since it favours the minority spin.", "This is the lowest state found from eight collinear starts. The list's distances and energies, per Ni, are from rougher runs with fewer k-points, on the structure relaxed from parallel spins. With the two compared states relaxed and with the full k-points, the best other state of short period (spins opposed in none of the pairs at 3.92 Å, none at 6.21 Å and half at 7.34 Å) lies 18.5 meV per Ni higher. An order that turns over less often, as with two layers up and two down, or unevenly, as with one spin in four, lies closer to parallel spins, at +9.3 meV per Ni with the full k-points, but isn't counted as the best other state. The list leaves out further states, from +42 up."]}}